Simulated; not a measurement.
{"formula": "Mn3(SeO3)3·H2O", "space_group": "P-1", "property": "magnetic ordering temperature, exchange couplings and magnons", "method": {"name": "r²SCAN+U (U = 1.7 eV on Mn) fit to collinear orders' energies, with a classical Monte Carlo", "program": "The DFT code and UppASD 6.0.2", "known_error": "On oxides and fluorides with a U it was mostly too low, and came within a quarter of the measured ordering temperature for 7 of 9 in our first test but only 1 of 11 in a second, where it gave 0.1 to 2 times the measured one, and it was far too high for a ferromagnetic iodide."}, "notes": ["These values belong to the calculated collinear order, which may well not be the real one, and another order would have others.", "The couplings are from the energies of collinear orders, with the relaxed crystal held. 56 runs were made, in cells of up to 72 atoms. The k-meshes have 12 to 27 points.", "The Curie–Weiss temperature is much rougher than an ordering temperature, and can have the wrong sign where couplings compete.", "A coupling's neighbours are the number of such pairs that an atom of its first site has, on average.", "With the same couplings, quantum spins S would have mean-field and Curie–Weiss temperatures (S + 1)/S times as large as these classical ones.", "With a U the couplings and magnons may still be too strong. Classical spins order too low, which can hide that in the temperature.", "An element's sites are numbered as they come in the structure.", "The remaining notes are on the crystal's structure and ground state.", "In our tests on oxides of divalent Mn or Ni, the gap in r²SCAN with a U was mostly too narrow, by up to 1.8 eV.", "r²SCAN+U can choose the wrong magnetic order, or give one to a crystal that really has none."], "caution": "Some of these results are doubtful; see the notes after them.", "values": {"neel_temperature_K": 8.4, "mean_field_temperature_K": 27, "curie_weiss_temperature_K": -41, "model_keeps_the_order": null, "magnon_bandwidth_meV": null, "mean_spins_with_what_they_induce_μB": {"Mn1": 5.0, "Mn2": 5.0, "Mn3": 5.0, "Mn4": 5.0}, "chief_couplings": [{"pair": "Mn2–Mn4", "distance_Å": 3.42, "neighbours": 2, "spins": "opposed", "J_meV": -1.73}, {"pair": "Mn2–Mn4", "distance_Å": 5.42, "neighbours": 2, "spins": "parallel", "J_meV": -0.29}, {"pair": "Mn2–Mn4", "distance_Å": 6.45, "neighbours": 2, "spins": "opposed", "J_meV": -0.49}, {"pair": "Mn3–Mn3", "distance_Å": 3.48, "neighbours": 1, "spins": "parallel", "J_meV": -0.49}, {"pair": "Mn4–Mn4", "distance_Å": 3.59, "neighbours": 1, "spins": "opposed", "J_meV": -3.84}, {"pair": "Mn4–Mn4", "distance_Å": 6.83, "neighbours": 1, "spins": "parallel", "J_meV": -0.19}, {"pair": "Mn4–Mn4", "distance_Å": 7.4, "neighbours": 1, "spins": "parallel", "J_meV": 0.07}, {"pair": "Mn1–Mn4", "distance_Å": 3.7, "neighbours": 2, "spins": "opposed", "J_meV": -2.89}, {"pair": "Mn1–Mn4", "distance_Å": 6.08, "neighbours": 2, "spins": "parallel", "J_meV": -0.02}, {"pair": "Mn3–Mn4", "distance_Å": 3.82, "neighbours": 1, "spins": "parallel", "J_meV": -0.57}, {"pair": "Mn3–Mn4", "distance_Å": 4.18, "neighbours": 1, "spins": "opposed", "J_meV": -1.38}, {"pair": "Mn3–Mn4", "distance_Å": 5.32, "neighbours": 1, "spins": "parallel", "J_meV": -0.67}, {"pair": "Mn3–Mn4", "distance_Å": 5.36, "neighbours": 1, "spins": "parallel", "J_meV": -0.13}, {"pair": "Mn3–Mn4", "distance_Å": 6.29, "neighbours": 1, "spins": "parallel", "J_meV": 0.08}, {"pair": "Mn3–Mn4", "distance_Å": 6.74, "neighbours": 1, "spins": "opposed", "J_meV": 0.02}, {"pair": "Mn1–Mn3", "distance_Å": 3.85, "neighbours": 2, "spins": "opposed", "J_meV": -1.57}, {"pair": "Mn1–Mn3", "distance_Å": 5.09, "neighbours": 2, "spins": "opposed", "J_meV": -0.27}, {"pair": "Mn1–Mn3", "distance_Å": 6.63, "neighbours": 2, "spins": "parallel", "J_meV": -0.03}, {"pair": "Mn2–Mn3", "distance_Å": 3.93, "neighbours": 2, "spins": "opposed", "J_meV": -1.44}, {"pair": "Mn2–Mn3", "distance_Å": 6.21, "neighbours": 2, "spins": "opposed", "J_meV": -0.21}, {"pair": "Mn2–Mn3", "distance_Å": 6.69, "neighbours": 2, "spins": "parallel", "J_meV": -0.65}, {"pair": "Mn1–Mn2", "distance_Å": 6.23, "neighbours": 2, "spins": "parallel", "J_meV": -0.41}, {"pair": "Mn1–Mn2", "distance_Å": 6.33, "neighbours": 2, "spins": "opposed", "J_meV": -0.24}, {"pair": "Mn1–Mn2", "distance_Å": 6.62, "neighbours": 2, "spins": "parallel", "J_meV": -0.74}]}, "measured": ["The measured magnetic order is antiferromagnetic, doubling the 8.26 and 8.99 Å axes, at 2 K, by neutron diffraction, on a powder (Taddei et al., arXiv:1910.08175, 2019).", "The measured Néel temperature is about 15 K, by magnetic susceptibility and neutron diffraction (Taddei et al., arXiv:1910.08175, 2019).", "The measured Weiss temperature is −52 K, from a fit above 100 K, by magnetic susceptibility (Taddei et al., arXiv:1910.08175, 2019).", "A real order can be non-collinear, or repeat over a longer distance than any of the few arrangements that are calculated.", "A measured Weiss temperature is the intercept of a fit, and depends on the range that is fitted and on the crystal field as well as on the exchange.", "Measured: Curie-Weiss temperature -52 K (from a fit above 100 K, by magnetic susceptibility)."], "structure": {"cell": {"a": 8.317, "b": 8.334, "c": 9.012, "alpha": 65.57, "beta": 68.66, "gamma": 68}, "sites": [["Mn", "1a", 0, 0, 0], ["Mn", "1h", 0.5, 0.5, 0.5], ["Mn", "2i", 0.0358, 0.6569, 0.7984], ["Mn", "2i", 0.1705, 0.304, 0.578], ["H", "2i", 0.1364, 0.9687, 0.2959], ["H", "2i", 0.1946, 0.0465, 0.396], ["Se", "2i", 0.2115, 0.5744, 0.2182], ["Se", "2i", 0.3312, 0.8367, 0.6891], ["Se", "2i", 0.3364, 0.2184, 0.8984], ["O", "2i", 0.0574, 0.4449, 0.3353], ["O", "2i", 0.0662, 0.7767, 0.2387], ["O", "2i", 0.1457, 0.8185, 0.8559], ["O", "2i", 0.1525, 0.0779, 0.2959], ["O", "2i", 0.1551, 0.3856, 0.9584], ["O", "2i", 0.2518, 0.0457, 0.946], ["O", "2i", 0.2675, 0.0474, 0.5513], ["O", "2i", 0.2939, 0.7028, 0.6097], ["O", "2i", 0.3195, 0.497, 0.3717], ["O", "2i", 0.3579, 0.3053, 0.6844]], "relaxed_in": "r²SCAN+U (U = 1.7 eV on Mn)", "starting_structure": "a measured one from the Crystallography Open Database"}, "ground_state": {"method": "r²SCAN+U", "program": "dft", "energy_above_hull_meV_per_atom": 0, "magnetic_order": "antiferromagnetic"}, "notes_on_the_results": {"notes": ["They are fitted to E = −Σ J e·e over pairs of unit vectors, so a positive J favours parallel spins. There are 31 couplings, out to 7.4 Å, which take in those of longer bonds. Of the couplings, 7 are too small to tell from none, and taken as none. The fit misses the energies by 0.02 meV per spin, where those energies span 8.1 meV per spin.", "All of one atom's couplings add up to: Mn1 +7.52, Mn2 +4.03, Mn3 +2.39, Mn4 +8.59 meV. In such a sum each counts as positive where it favours this order. In the model, parallel spins lie 8.1 meV per spin above this order, with the structure held.", "Cooled in UppASD, the model ends in a spiral or canted state, 0.02 meV per spin below this order. That gain is 0.7% of the cooled state's energy. In that state the Mn2–Mn4 pairs at 3.42 Å that are opposed in this order have a mean cosine of −0.74, and the Mn2–Mn3 pairs at 6.69 Å that are parallel in this order have a mean cosine of +0.11. The gain is under twice what the fit misses its own energies by, so it doesn't show which state is really lower.", "In a classical Monte Carlo (UppASD) the cooled state orders at 8.4 K, against 27 K in mean field. That state isn't the collinear order that was calculated, but is nearly level with it and has no net moment either, so its temperatures are taken for the crystal's. Couplings that oppose this order cancel 32% of those that favour it. The Monte Carlo's figure is sensitive to errors in that share."]}, "run_times": {"this_property": ["r²SCAN+U single point, 56 runs (spin-polarised): from 17 s to 42 s (both of those: 72 atoms, 12 k-points) on 16 vCPUs (AMD EPYC), summing to 26 min.", "UppASD, classical Heisenberg Monte Carlo temperature scan with the model's ground state (12 spins and 88 couplings per cell, supercells of some thousands of spins): 29 s on 16 vCPUs (AMD EPYC).", "Together these used 7.1 vCPU-hours."]}}